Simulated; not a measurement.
{"formula": "Cr4Ni15Ga", "space_group": "P4/mmm", "property": "plasma frequency and Fermi velocity", "method": {"name": "r²SCAN", "program": "The DFT code and BoltzTraP2 26.3.1", "known_error": "In our tests on 28 metals, its plasma frequencies missed the measured ones by 13% in the median and were mostly too high, most of all in the magnets Fe and FeSn, at 1.7 and 2.6 times the measured."}, "notes": ["BoltzTraP2 interpolated the bands from 4300 irreducible k-points. The sums over the Fermi surface are at 300 K, without spin–orbit coupling. The plasma frequency is Drude's, unscreened. All electrons are taken to have one mean free path λ, which isn't calculated. Correlations that make electrons heavier are left out.", "These are the figures of the magnetic order that is given, and can change much with that order.", "The remaining notes are on the crystal's structure and ground state.", "r²SCAN puts the magnetic metals Cr, Fe and Co too low in energy beside many of their compounds, so one that has been made can seem unstable, most of all where that element is among its competing phases.", "r²SCAN can give a metal moments that are too large, or that the real one lacks, and can choose the wrong order."], "structure": {"cell": {"a": 3.527, "c": 17.663}, "sites": [["Cr", "2g", 0, 0, 0.2], ["Cr", "2g", 0, 0, 0.4003], ["Ni", "1c", 0.5, 0.5, 0], ["Ni", "2e", 0, 0.5, 0.5], ["Ni", "2h", 0.5, 0.5, 0.1996], ["Ni", "2h", 0.5, 0.5, 0.4], ["Ni", "4i", 0, 0.5, 0.1006], ["Ni", "4i", 0, 0.5, 0.2996], ["Ga", "1a", 0, 0, 0]], "relaxed_in": "r²SCAN", "starting_structure": "a calculated one from the Alexandria database"}, "values": {"plasma_frequency_eV": 2.91, "rms_fermi_velocity_1e5_m_per_s": 1.88, "resistivity_times_mean_free_path_1e-16_ohm_m2": 13.5, "lowest_plasma_frequency_eV": 2.04, "highest_plasma_frequency_eV": 3.27, "resistivity_times_mean_free_path_along_best_axis_1e-16_ohm_m2": 10.8, "resistivity_times_mean_free_path_along_worst_axis_1e-16_ohm_m2": 27.3, "spin_polarisation_of_current_percent": 31}, "ground_state": {"method": "r²SCAN", "program": "dft", "energy_above_hull_meV_per_atom": 17, "magnetic_order": "ferrimagnetic"}, "notes_on_the_results": {"notes": ["The plasma frequency is 3.27 eV in the ab plane and 2.04 along c, with a root mean square of 2.91.", "The resistivity times λ is 10.8 × 10⁻¹⁶ Ω m² in the ab plane and 27.3 along c, with a harmonic mean of 13.5.", "The mean plasma frequency is 2.36 eV for the majority spin and 1.71 eV for the minority spin, which add in squares. In these sums the two spins have 0.96 and 0.05 states per eV and atom, with root-mean-square velocities of 1.57 and 4.91 × 10⁵ m/s. With one relaxation time, the current's spin polarisation is 31%, in favour of the majority spin."]}, "run_times": {"this_property": ["r²SCAN single point with band energies, 45 runs (20 atoms, 968 k-points, spin-polarised): from 50 s (bands at 200 k-points) to 3.0 min (bands at 215 k-points) on 16 vCPUs, summing to 68 min.", "BoltzTraP2, band interpolation and Boltzmann transport, 5 runs (20 atoms): from 9 s (46 bands, 112 irreducible k-points) to 49 s (46 bands, 1,600 irreducible k-points) on 4 vCPUs (AMD EPYC), summing to 96 s.", "BoltzTraP2, band interpolation and Boltzmann transport (20 atoms, 46 bands, 4,300 irreducible k-points): 2.3 min on 32 vCPUs (AMD EPYC).", "Together these used 20 vCPU-hours."]}}